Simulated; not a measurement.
{"formula": "Y2NiGe4", "space_group": "Amm2", "property": "electric field gradients and quadrupole couplings", "method": {"name": "r²SCAN", "program": "our DFT code", "known_error": "In our tests on 74 crystals, 83 quadrupole couplings of various elements lay typically 10% from the measured ones, and within 25% four times in five, though small ones can be far off."}, "notes": ["The gradients are for atoms at rest. Vzz is the tensor's principal value of largest size. A coupling is the size of eQVzz/h, for the isotope's tabulated quadrupole moment Q (Stone, IAEA, INDC(NDS)-0833, 2021). A site's number counts its element's sites in the structure's order.", "The gradient at Ni is less sure than the known error says. In our repeats of gradients over 0.3 × 10²¹ V/m² that passed our other checks, our DFT code's and VASP's sizes differed by over a quarter at 17 of 48 sites of Ni and 12 of 44 of Ir, against 4% of all others."], "caution": "Some of these results are doubtful; see the notes after them.", "values": {"sites": {"Y1": {"Vzz_1e21_V_per_m2": -1.99, "asymmetry": 0.34}, "Y2": {"Vzz_1e21_V_per_m2": -1.75, "asymmetry": 0.8}, "Ni": {"Vzz_1e21_V_per_m2": 1.72, "asymmetry": 0.16, "isotope": "61Ni", "quadrupole_coupling_size_MHz": 6.75, "highest_NQR_line_MHz": 3.39}, "Ge1": {"Vzz_1e21_V_per_m2": 15.4, "asymmetry": 0.87, "Vzz_axis": "along a", "isotope": "73Ge", "quadrupole_coupling_size_MHz": 73.0, "highest_NQR_line_MHz": 11.4}, "Ge2": {"Vzz_1e21_V_per_m2": -4.43, "asymmetry": 0.81, "Vzz_axis": "along b", "isotope": "73Ge", "quadrupole_coupling_size_MHz": 21.0, "highest_NQR_line_MHz": 3.3}, "Ge3": {"Vzz_1e21_V_per_m2": -9.56, "asymmetry": 0.02, "Vzz_axis": "along b", "isotope": "73Ge", "quadrupole_coupling_size_MHz": 45.3, "highest_NQR_line_MHz": 7.55}, "Ge4": {"Vzz_1e21_V_per_m2": 17.2, "asymmetry": 0.66, "Vzz_axis": "along b", "isotope": "73Ge", "quadrupole_coupling_size_MHz": 81.7, "highest_NQR_line_MHz": 13.1}}}, "structure": {"cell": {"a": 4.022, "b": 4.078, "c": 16.454}, "sites": [["Y", "2a", 0, 0, 0], ["Y", "2b", 0.5, 0, 0.2135], ["Ni", "2a", 0, 0, 0.7939], ["Ge", "2a", 0, 0, 0.366], ["Ge", "2a", 0, 0, 0.6537], ["Ge", "2b", 0.5, 0, 0.56], ["Ge", "2b", 0.5, 0, 0.8649]], "relaxed_in": "r²SCAN", "starting_structure": "a guess, made by putting other elements into another crystal's structure, and relaxing or resizing it with learned potentials"}, "ground_state": {"method": "r²SCAN", "program": "our DFT code", "energy_above_hull_meV_per_atom": 0, "magnetic_order": "none"}, "notes_on_the_results": {"notes": ["By Löwdin's projections, Ge1's p orbital along the axis of Vzz holds 0.79 electrons, and the two across it 1.05 each on average; Ge3's p orbital along the axis of Vzz holds 1.12 electrons, and the two across it 0.88 each on average; Ge4's p orbital along the axis of Vzz holds 0.78 electrons, and the two across it 1.07 each on average. These counts move charge from anions to cations, so they compare only between sites with like neighbours, and to about 0.03 electron. In our tests such counts followed large changes of a gradient, but not always those of about 10%.", "At Y1, Y2 and Ni, a coarser mesh of k-points may change the gradient by up to a quarter, or by 0.04 × 10²¹ V/m² where it is small.", "Where the asymmetry is near 1, Vzz's sign and axis say little."]}, "run_times": {"this_property": ["Our DFT code, r²SCAN single point with electric field gradients, 2 runs (7 atoms): 24 s (1,440 k-points) and 39 s (2,940 k-points) on 16 vCPUs (AMD EPYC).", "Our DFT code, r²SCAN single point (7 atoms, 630 k-points): 55 s on 4 vCPUs (AMD EPYC).", "Together these used 20 vCPU-minutes."]}}